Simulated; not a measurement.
{"formula": "Pt5AlP", "space_group": "P4/mmm", "property": "surface energy and work function", "of": {"face": "(0 0 1)", "termination": "half a plane of P, with 2 Pt at 1.45 Å beneath it as cut"}, "method": {"name": "r²SCAN on a slab", "program": "dft", "known_error": "In our r²SCAN tests, work functions were 0.2 eV too low on average and up to 0.7 (37 faces of 16 crystals), and five elements' mean surface energies within 21% of measurement; compounds' are untested."}, "notes": ["The surface stress is rough: in our test on one face of a metal, it went from 0.8 to 1.9 N/m with the mesh and the thickness.", "The cut leaves half of one plane on each side, and a face that ends in a whole plane can have very different values.", "The cut breaks 26.1 Pt–P (2.44 Å) and 13.0 Pt–Pt (2.90 Å) bonds per nm², for the two new faces together.", "The slab is bare and stoichiometric. A learned potential (PET-OMat) chose its cut and starting positions, from which r²SCAN relaxed it. A reconstruction may have been missed, and no other thickness was tried.", "The values leave out spin–orbit coupling."], "structure": {"cell": {"a": 3.915, "c": 6.829}, "sites": [["Pt", "1a", 0, 0, 0], ["Pt", "4i", 0, 0.5, 0.2874], ["Al", "1c", 0.5, 0.5, 0], ["P", "1b", 0, 0, 0.5]], "relaxed_in": "r²SCAN", "starting_structure": "a calculated one from the Materials Project", "slab": {"atoms": 28, "thickness_A": 13.7, "surface_cell": {"a": 5.54, "b": 5.54, "gamma": 90.0}}}, "values": {"surface_energy_J_per_m2": 1.39, "work_function_eV": 5.55, "tensile_surface_stress_averaged_over_directions_N_per_m": 2.0, "outer_atoms_move_out_from_slab_middle_A": {"P": -0.29}}, "ground_state": {"method": "r²SCAN", "program": "dft", "energy_above_hull_meV_per_atom": 0, "magnetic_order": "none"}, "run_times": {"this_property": ["The learned potential PET-OMat, first guess at the structure, which DFT may not use (7 atoms): 9 s on 4 vCPUs (AMD EPYC).", "The learned potential PET-OMat, screening and relaxations of candidate slabs, 3 runs (at most 112 atoms): from 55 s (1 face) to 4.3 min (13 faces) on 16 vCPUs (AMD EPYC), summing to 6.2 min.", "r²SCAN relaxation in a fixed cell, 5 runs (cell with vacuum): from 21 s (28 atoms, 49 k-points, 5 steps) to 86 s (56 atoms, 30 k-points, 5 steps) on 16 vCPUs (AMD EPYC), summing to 5.0 min.", "r²SCAN single point, 8 runs: from 14 s (14 atoms, 10×10×10 k-mesh) to 1.7 min (56 atoms, 56 k-points, cell with vacuum) on 16 vCPUs (AMD EPYC), summing to 5.9 min.", "r²SCAN single point, 2 runs (7 atoms): 33 s (1,904 k-points) and 51 s (1,960 k-points) on 4 vCPUs (AMD EPYC).", "Together these used 4.7 vCPU-hours.", "These runs were for 5 cuts of its faces together."]}}